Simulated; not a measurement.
{"formula": "K3CrPu2Te6", "space_group": "C2/m", "property": "relaxed structure and formation energy", "method": {"name": "r²SCAN+rVV10", "program": "dft", "known_error": "On compounds of Pa to Cm in our tests, with or without rVV10, it missed over 50 measured formation enthalpies by 0.07 to 0.08 eV per atom and 147 volumes by 2.2% on average."}, "notes": ["A learned potential took the relaxation's first steps, and DFT finished it. No distortion of lower symmetry was looked for, except any that an order of spins or orbitals brings, so the crystal may be unstable against one.", "The values with spin–orbit coupling rest on a further run, with no atom moved and the spins started along c. All the others leave it out. With Pa to Cm we haven't tested the coupling's effect on the formation energy against measurement, and it can differ much between functionals and between programs.", "The hull is built from a list of measured and predicted phases of these elements, in the same method. Most of those were relaxed by a learned potential and then loosely by DFT, which in a few left the potential's cell as it was.", "In our tests the cohesive energies of 22 transition metals missed by 0.4 eV per atom on average, and a compound carries its elements' errors in proportion.", "In our tests the cohesive energies of Th to Cm missed by up to 1 eV per atom.", "The density takes Pu's mass number as 244.", "A label such as K1 counts that element's sites, in the structure's order.", "Our list of phases has no other structure of this formula, so none was compared.", "A partly filled 5f shell has several states in r²SCAN, and a calculation can end in one that is up to 0.1 eV per atom above the lowest, with another gap and another ranking of the magnetic orders.", "The moments on plutonium are the spins alone, without the orbital moment, which opposes the spin and is usually as large or larger. The real moments on plutonium, and their order, may be quite different, or they may vanish. With five 5f electrons plutonium's real moment is about 1 μB at most, and with six it is zero, so a larger spin here doesn't mean a larger real moment.", "Plutonium has no stable isotope, so this crystal is radioactive.", "r²SCAN+rVV10 can choose the wrong magnetic order, or give one to a crystal that really has none."], "caution": "Some of these results are doubtful; see the notes after them.", "structure": {"cell": {"a": 7.636, "b": 13.443, "c": 8.425, "beta": 108.11}, "sites": [["K", "2a", 0, 0, 0], ["K", "4g", 0, 0.3241, 0], ["Cr", "2d", 0, 0.5, 0.5], ["Pu", "4h", 0, 0.1647, 0.5], ["Te", "4i", 0.2638, 0, 0.7072], ["Te", "8j", 0.2192, 0.3472, 0.7013]], "relaxed_in": "r²SCAN+rVV10", "before_relaxation": {"source": "a calculated one from the Alexandria database", "space_group": "C2/m", "cell": {"a": 7.669, "b": 13.3, "c": 8.569, "beta": 107.51}, "sites": [["K", "2a", 0, 0, 0], ["K", "4g", 0, 0.3272, 0], ["Cr", "2d", 0, 0.5, 0.5], ["Pu", "4h", 0, 0.1659, 0.5], ["Te", "4i", 0.2581, 0, 0.7009], ["Te", "8j", 0.2211, 0.3449, 0.6989]]}}, "values": {"formation_energy_eV_per_atom": -1.2, "energy_above_hull_meV_per_atom": 41, "cohesive_energy_eV_per_atom": 3.61, "band_gap_eV": 0.17, "gap_is_direct": false, "least_direct_gap_eV": 0.19, "density_g_per_cm3": 5.75, "volume_Å3_per_atom": 34.25, "magnetic_order": "ferromagnetic", "kind_of_order_is_decided_in_this_method": false, "net_moment_μB_per_formula_unit": 13.0, "formation_energy_with_spin_orbit_eV_per_atom": -1.182, "band_gap_with_spin_orbit_eV": 0.0, "dimensions_of_bonding": 3, "is_polar": false, "nearest_neighbours_Å": {"Cr–Te": 2.85, "Pu–Te": 3.12, "K–Te": 3.43}, "neighbours": {"K1": "6 Te (4 at 3.43 and 2 at 3.64 Å) [KTe₆ octahedron, angles 73 to 107°]", "K2": "6 Te (2 at 3.44, 2 at 3.49 and 2 at 3.59 Å) [KTe₆ octahedron, angles 72 to 104°]", "Cr": "6 Te (4 at 2.85 and 2 at 2.87 Å) [CrTe₆ octahedron]", "Pu": "6 Te (2 at 3.12, 2 at 3.13 and 2 at 3.15 Å) [PuTe₆ octahedron, angles 78 to 96°]", "Te1": "1 Cr at 2.87 Å, 2 Pu at 3.13 Å and 3 K (2 at 3.49 and 1 at 3.64 Å)", "Te2": "1 Cr at 2.85 Å, 2 Pu at 3.12 and 3.15 Å and 3 K (1 at 3.43, 1 at 3.44 and 1 at 3.59 Å)"}, "lowest_mixture_of_other_formulas": [{"formula": "KPuTe2", "space_group": "R-3m", "share_of_atoms": 0.667, "formation_energy_eV_per_atom": -1.457, "structure_is_from": "Alexandria"}, {"formula": "KCrTe2", "space_group": "P-3m1", "share_of_atoms": 0.333, "formation_energy_eV_per_atom": -0.81, "structure_is_from": "OQMD"}], "energy_above_that_mixture_meV_per_atom": 41}, "notes_on_the_results": {"notes": ["Through its 6 Te, Cr shares edges with 6 Pu. Through its 6 Te, Pu shares edges with 3 Cr and 3 Pu. That count leaves out K.", "The formation energy is relative to bcc K, antiferromagnetic bcc Cr, distorted δ-Pu (not its usual form, antiferromagnetic in r²SCAN+rVV10, unlike the real metal) and trigonal Te.", "The magnetic order is undecided, since the states that were compared may fill their orbitals differently.", "The gap depends on the magnetic order: on the k-points of the final runs in r²SCAN+rVV10, an order with opposed spins at +11.3 meV per Cr or Pu atom has a gap about 0.3 eV wider than the given order's.", "The band gap is indirect, from Γ to the zone-boundary point k = (0, 1, 0.5). Both edges of the gap belong to the majority spin. The least direct gap within one spin lies at Γ. Here k is in the reciprocal axes of the conventional cell.", "With spin–orbit coupling any gap is at most 0.04 eV.", "Calculated moments can open a gap as narrow as this crystal's in one that is really a metal, as r²SCAN's do in TaSe₂, though a real gap may also be wider."]}, "run_times": {"relaxation_and_ground_state": ["The learned potential PET-OMat, first guess at the structure, which DFT may not use (12 atoms): 10 s on 4 vCPUs (AMD EPYC).", "r²SCAN+rVV10 single point (12 atoms, 3×3×3 k-mesh, spin-polarised): 2.6 min on 4 vCPUs (Intel Xeon).", "r²SCAN+rVV10 single point, 18 runs (spin-polarised): from 37 s (12 atoms, 60 k-points, light settings) to 15 min (24 atoms, 54 k-points) on 16 vCPUs, summing to 76 min.", "r²SCAN+rVV10 relaxation, 2 runs (spin-polarised): 5.0 min (24 atoms, 30 k-points, 4 steps) and 7.7 min (12 atoms, 100 k-points, 7 steps) on 16 vCPUs (Intel Xeon).", "r²SCAN+rVV10 relaxation (24 atoms, 30 k-points, spin-polarised, 4 steps): 9.4 min on 32 vCPUs (Intel Xeon).", "r²SCAN+rVV10 single point with band energies, 3 runs (12 atoms, spin-polarised): from 67 s (40 k-points, bands at 15 k-points) to 4.0 min (100 k-points, bands at 119 k-points) on 16 vCPUs (Intel Xeon), summing to 7.2 min.", "r²SCAN+rVV10+SOC single point with band energies, 2 runs (12 atoms, 40 k-points): 4.3 min (bands at 15 k-points) and 20 min (with a search for the band edges over many further k-points) on 16 vCPUs (Intel Xeon).", "Together these used 37 vCPU-hours."]}}